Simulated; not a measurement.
{"formula": "Rh3Pt4Cu2", "space_group": "C2/m", "property": "orbital make-up of the electronic states", "method": {"name": "r²SCAN, with Löwdin's projections of the states", "program": "our DFT code", "known_error": "In our tests on 61 crystals, our DFT code and VASP agreed within 0.05 eV on a centre and 1 point on a share nine times in ten, but another choice of orbitals often changes a share by 10 to 60% of itself, and typically moves a centre by 0.1 eV, or by 0.3 for an early metal's d and 0.7 for a metal's p."}, "notes": ["Our DFT code projects the states on free atoms' orbitals, made orthogonal by Löwdin's method, and our own script averages over energy, so counts and shares are approximate.", "A shell's centre is the mean energy of the middle 80% of its filled states, over all its element's atoms, and its marks are the means around their 10% and 90% points. Its count includes its share of the bonds, so a formally empty shell has one too.", "Energies are from the Fermi level, and states are counted down to −12 eV. A shell may have gaps between its marks, so its centre is a mean and needn't be a level. Weight in a distant band can pull a mark far out, and the centre too.", "Densities of states are of both spins, and are converged to about 5%, except beside narrow peaks and in dips. Those at the Fermi level are averaged over about 0.1 eV, so beside a steep edge they take in its tail.", "The rest of the states lies in shells that aren't named, such as most elements' outer s, or in no orbital, as between the atoms. Most metals' empty p shells aren't projected on, so their neighbours' counts and shares take in part of that weight.", "These states are calculated without spin–orbit coupling, which would split Pt 5d."], "structure": {"cell": {"a": 8.533, "b": 3.813, "c": 8.155, "beta": 108.08}, "sites": [["Rh", "2a", 0, 0, 0], ["Rh", "4i", 0.3348, 0, 0.4504], ["Pt", "4i", 0.0017, 0, 0.3302], ["Pt", "4i", 0.3343, 0, 0.111], ["Cu", "4i", 0.3305, 0, 0.7767]], "relaxed_in": "r²SCAN", "starting_structure": "a calculated one from the Alexandria database"}, "values": {"filled_shells": {"Rh 4d": {"electrons_per_atom": 8.2, "centre_eV": -2.75, "lower_mark_eV": -5.6, "upper_mark_eV": -0.5}, "Pt 5d": {"electrons_per_atom": 8.9, "centre_eV": -3.68, "lower_mark_eV": -6.0, "upper_mark_eV": -0.9}, "Cu 3d": {"electrons_per_atom": 9.7, "centre_eV": -2.46, "lower_mark_eV": -4.3, "upper_mark_eV": -1.0}}, "states_at_the_fermi_level_per_eV_per_atom": 1.15, "mean_states_per_eV_per_atom_in_ranges_from_the_fermi_level": {"−1.5 to 0 eV": 1.34, "−0.3 to 0 eV": 1.19, "0 to 0.3 eV": 1.2, "0 to 1.5 eV": 0.62}, "shares_at_the_fermi_level_percent": {"Rh 4d": 52, "Pt 5d": 34, "Cu 3d": 7, "the rest": 6}, "states_at_the_fermi_level_per_eV_per_atom_of_its_element": {"Rh 4d": 1.81, "Pt 5d": 0.89, "Cu 3d": 0.39}}, "ground_state": {"method": "r²SCAN", "program": "our DFT code", "energy_above_hull_meV_per_atom": 46, "magnetic_order": "none"}, "notes_on_the_results": {"notes": ["Within 1.5 eV of the Fermi level the density of states, per eV and atom and averaged over about 0.1 eV, is highest (1.52) at −1.20 eV. Within 1.5 eV of the Fermi level it is lowest (0.26) at +1.30 eV."]}, "run_times": {"this_property": ["Our DFT code, r²SCAN single point with density of states (9 atoms, 500 k-points, 3,249-point k-mesh for the density of states): 52 s on 16 vCPUs (AMD EPYC)."]}}